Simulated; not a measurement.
{"formula": "Y6PtSb2", "space_group": "P-62m", "property": "Bader charges", "method": {"name": "r²SCAN+rVV10, with Bader's analysis of the density", "program": "our DFT code", "known_error": "In our tests on over 100 crystals, our DFT code's and VASP's mean charges of an element differed by 0.01 e in the median, and by about 0.3 e at most, in perchlorates, where our DFT code's match a calculation with all the electrons."}, "notes": ["A Bader charge is not an oxidation state: in a salt it's usually smaller, and in an alloy it also counts how the atoms share the space.", "Our own script averages the atoms' charges, and gives any maximum of the density on a bond between two like atoms of a non-metal or metalloid to those atoms.", "Electrons between the atoms, as in an electride, count as an atom's unless the density has a maximum there.", "The values leave out spin–orbit coupling.", "The remaining notes are on the crystal's structure and ground state.", "r²SCAN+rVV10 can give a metal moments that are too large, or that the real one lacks, and can choose the wrong order."], "structure": {"cell": {"a": 8.286, "c": 4.128}, "sites": [["Y", "3f", 0.4034, 0, 0], ["Y", "3g", 0.7568, 0, 0.5], ["Pt", "1a", 0, 0, 0], ["Sb", "2d", "1/3", "2/3", 0.5]], "relaxed_in": "r²SCAN+rVV10", "starting_structure": "a calculated one from the Alexandria database"}, "values": {"mean_charges_e": {"Y": 1.32, "Pt": -3.41, "Sb": -2.24}, "mean_basin_volumes_Å3": {"Y": 19.8, "Pt": 41.5, "Sb": 42.7}}, "ground_state": {"method": "r²SCAN+rVV10", "program": "our DFT code", "energy_above_hull_meV_per_atom": 12, "magnetic_order": "ferromagnetic"}, "run_times": {"this_property": ["Our DFT code, r²SCAN+rVV10 single point with Bader charges (9 atoms, 432 k-points, spin-polarised): 70 s on 16 vCPUs (AMD EPYC)."]}}